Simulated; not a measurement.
{"formula": "Be4B", "space_group": "P4/nmm", "property": "the elastic constants, and the bulk, shear and Young's moduli", "method": {"name": "small strains, starting from the crystal as relaxed in BLYP", "program": "our DFT code", "run_in": "BLYP", "as_run": ["Our DFT code strained the relaxed crystal, in BLYP."], "in_general": "The cell is strained slightly along each independent direction, its atoms are relaxed, and the elastic constants are read from the stresses, in the ground state's own method and magnetic order. The moduli are Hill's means for a dense polycrystal at 0 K. They say how a perfect crystal gives at first, and nothing of when it yields or breaks. Our DFT code, VASP or ABINIT gives the forces and stresses, and our own scripts fit the constants to them. Outside our DFT code they also relax the atoms, and they correct VASP's stress for its cutoff."}, "notes": ["Our DFT code strained the relaxed crystal, in BLYP."], "structure": {"origin_choice": 2, "cell": {"a": 3.36, "c": 7.002}, "sites": [["Be", "2a", 0.75, 0.25, 0], ["Be", "2c", 0.25, 0.25, 0.4798], ["Be", "4f", 0.75, 0.25, 0.305], ["B", "2c", 0.25, 0.25, 0.1704]], "relaxed_in": "BLYP", "starting_structure": "a measured one from the Crystallography Open Database"}, "values": {"bulk_modulus_in_GPa": 135, "shear_modulus_in_GPa": 145, "Young's_modulus_in_GPa": 320}, "notes_on_the_results": {"notes": ["Elastic constants in GPa (atoms relaxed under strains of about 2%, x along a and y in the plane of a and b): C₁₁ = 355, C₁₂ = −8.1, C₁₃ = 54.0, C₃₃ = 305, C₄₄ = 162, C₆₆ = 107.", "A polycrystal, by Hill's mean: bulk modulus 135 GPa, shear modulus 145 GPa, Young's modulus 320 GPa, Poisson's ratio 0.11."]}, "run_times": {"this_calculation": ["Our DFT code, BLYP relaxation in a fixed cell for the elastic constants, 4 runs (10 atoms, 4,000 k-points): from 8 s (4 steps) to 15 s (5 steps) on 16 vCPUs (AMD EPYC), summing to 46 s."]}}